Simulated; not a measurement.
{"formula": "Na2Ni(SeO4)2·2H2O", "space_group": "P-1", "property": "refractive index and optical absorption", "method": {"name": "r²SCAN+U by independent particles, moved to HSE06's gap, without excitons, local fields, phonons or spin–orbit coupling", "program": "dft", "known_error": "We have no test on magnets, and in our tests on 54 other crystals with direct gaps over 1.2 eV, it missed the refractive index measured below the gap by 3% on average."}, "notes": ["In a magnet one shift for all transitions is crude, and those within an ion's own shell, which colour many such crystals, are missing.", "The onsets share the error of HSE06's gap. In our tests on 44 magnetic insulators of 3d metals, HSE06 missed the measured gap, mostly an edge of absorption, by 0.7 eV on average, and was usually too wide.", "The remaining notes are on the crystal's structure and ground state.", "In our tests on oxides of divalent Mn or Ni, the gap in r²SCAN with a U was mostly too narrow, by up to 1.8 eV.", "r²SCAN+U can choose the wrong magnetic order, or give one to a crystal that really has none."], "values": {"refractive_index_at_long_wavelengths": 1.68, "electronic_permittivity": 2.82, "refractive_index_at_589_nm": 1.7, "refractive_index_at_589_nm_by_polarisation": {"at 25° from a": 1.69, "at 37° from c": 1.7, "at 45° from b": 1.71}, "birefringence_at_long_wavelengths": 0.022, "birefringence_at_589_nm": 0.021, "abbe_number": 51, "onset_of_direct_absorption_at_1_per_μm_eV": 5.74, "onset_above_band_gap_eV": 0.42, "onset_of_direct_absorption_at_10_per_μm_eV": 6.32, "direct_absorption_at_589_nm_per_μm": 0, "efficiency_of_an_ideal_solar_cell_0.5_μm_thick_by_direct_absorption_percent": 0.0}, "structure": {"cell": {"a": 5.49, "b": 5.918, "c": 7.148, "alpha": 108.65, "beta": 98.62, "gamma": 107.43}, "sites": [["Na", "2i", 0.3408, 0.7164, 0.2499], ["Ni", "1a", 0, 0, 0], ["H", "2i", 0.0835, 0.1523, 0.7053], ["H", "2i", 0.1385, 0.1245, 0.3886], ["Se", "2i", 0.3313, 0.669, 0.761], ["O", "2i", 0.0704, 0.9602, 0.2699], ["O", "2i", 0.0819, 0.6661, 0.8685], ["O", "2i", 0.2849, 0.367, 0.6285], ["O", "2i", 0.3504, 0.834, 0.617], ["O", "2i", 0.3956, 0.226, 0.0494]], "relaxed_in": "r²SCAN+U (U = 2.4 eV on Ni)", "starting_structure": "a measured one from the Crystallography Open Database"}, "ground_state": {"method": "r²SCAN+U", "program": "dft", "energy_above_hull_meV_per_atom": 0, "magnetic_order": "antiferromagnetic"}, "notes_on_the_results": {"notes": ["Every transition is moved up by 1.19 eV, which makes the least direct gap 5.35 eV, as in HSE06. The band gap in HSE06 is 5.31 eV, and without phonons nothing is absorbed between the two.", "The transition across r²SCAN+U's least direct gap is forbidden or nearly so: its Kane energy 2|p|²/m is under 0.01 eV. The first transition at that point whose mean Kane energy is 1 eV or more lies 1.09 eV higher.", "Direct absorption that is under 1 per μm, but can still matter in a thick piece, begins at the least direct gap of 5.35 eV.", "Some polarisation reaches 1 per μm at 5.71 eV, and at 6.20 eV all of them do, a spread of 0.49 eV. The first polarisation lies at 26° from a and the last at 15° from c, 90° apart.", "Up to 12 eV, the mean ε₂, smoothed, has peaks of 2.1 at 7.3 eV and 3.1 at 10.0 eV."]}, "run_times": {"this_property": ["HSE06 single point with band energies (38 atoms, 18 k-points, bands at 6 k-points, spin-polarised): 68 s on 16 vCPUs (AMD EPYC).", "r²SCAN+U single point with independent-particle optics, 2 runs (38 atoms, 120 k-points, spin-polarised): 4.6 min (1 k-point for the optics, 69 empty bands) and 34 min (106 empty bands) on 16 vCPUs (AMD EPYC).", "Together these used 11 vCPU-hours."]}}